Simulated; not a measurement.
{"formula": "In2VF6", "space_group": "P2_1/c", "property": "refractive index and optical absorption", "method": {"name": "r²SCAN+U by independent particles, moved to HSE06's gap, without excitons, local fields, phonons or spin–orbit coupling", "program": "dft", "known_error": "We have no test on magnets, and in our tests on 54 other crystals with direct gaps over 1.2 eV, it missed the refractive index measured below the gap by 3% on average."}, "notes": ["In a magnet one shift for all transitions is crude, and those within an ion's own shell, which colour many such crystals, are missing. Its magnetic order, with its orbitals, has less symmetry than the given structure, and so adds to any difference between polarisations. Domains, or warmth, would average that part out.", "Spin–orbit coupling, which is left out, may change the gap and this spectrum.", "HSE06 can hold up moments and open a false gap in a compound that is really a metal, as many with one d electron or a mixed valence are.", "The onsets share the error of HSE06's gap. In our tests on 44 magnetic insulators of 3d metals, HSE06 missed the measured gap, mostly an edge of absorption, by 0.7 eV on average, and was usually too wide.", "The remaining notes are on the crystal's structure and ground state.", "A non-collinear magnetic order, of which none was calculated, may be lower.", "In our tests on five chlorides and bromides, the gap in r²SCAN with a U was up to 1.5 eV too narrow. We have tested no fluoride, whose gap may be several eV too narrow.", "r²SCAN+U can choose the wrong magnetic order, or give one to a crystal that really has none."], "values": {"refractive_index_at_long_wavelengths": 2.49, "electronic_permittivity": 6.22, "refractive_index_at_589_nm": 1.58, "refractive_index_at_589_nm_by_polarisation": {"at 58° from c": 0.85, "along b": 1.75, "at 20° from a": 1.91}, "birefringence_at_long_wavelengths": 1.601, "birefringence_at_589_nm": 1.069, "abbe_number": null, "onset_of_direct_absorption_at_1_per_μm_eV": 1.03, "onset_above_band_gap_eV": 0.11, "onset_of_direct_absorption_at_10_per_μm_eV": 1.08, "direct_absorption_at_589_nm_per_μm": 0, "efficiency_of_an_ideal_solar_cell_0.5_μm_thick_by_direct_absorption_percent": 20.6}, "structure": {"cell": {"a": 5.887, "b": 7.628, "c": 8.678, "beta": 127.94}, "sites": [["In", "4e", 0.2167, 0.0357, 0.7164], ["V", "2a", 0, 0, 0], ["F", "4e", 0.0546, 0.6392, 0.7038], ["F", "4e", 0.2526, 0.175, 0.1871], ["F", "4e", 0.3312, 0.5965, 0.5166]], "relaxed_in": "r²SCAN+U (U = 1 eV on V)", "starting_structure": "a calculated one from the Alexandria database"}, "ground_state": {"method": "r²SCAN+U", "program": "dft", "energy_above_hull_meV_per_atom": 95, "magnetic_order": "antiferromagnetic"}, "notes_on_the_results": {"notes": ["Every transition is moved up by 0.47 eV, which makes the least direct gap 0.95 eV, as in HSE06. The band gap in HSE06 is 0.93 eV, and without phonons nothing is absorbed between the two.", "The transition across r²SCAN+U's least direct gap is forbidden or nearly so: its Kane energy 2|p|²/m is under 0.01 eV. No transition at that point up to 3.0 eV higher has a mean Kane energy of 1 eV.", "The polarisations' onsets lie close together: their spread, from where one reaches 1 per μm to where all do, is 0.05 eV.", "Up to 8 eV, the mean ε₂, smoothed by 0.1 eV, has 5 peaks, of which the lowest in energy and the most prominent are 16 at 1.2 eV, 1.3 at 2.4 eV, 3.1 at 3.8 eV and 3.3 at 6.4 eV.", "The mean index rises by 0.3396 from 656 to 486 nm, for an Abbe number of 1.7, which doesn't count, since the crystal absorbs at or near those wavelengths.", "Sunlight (AM1.5G) offers 51.9 mA/cm² above the band gap of 0.93 eV, of which a film 500 nm thick on a mirror, with no reflection at its front, absorbs 35.5. With only the radiative loss of a perfect absorber with that gap, a film's efficiency would be 20.6%."]}, "run_times": {"this_property": ["HSE06 single point with band energies, 2 runs (36 atoms, 16 k-points, bands at 5 k-points, spin-polarised): 1.7 to 2.3 min each on 32 vCPUs (AMD EPYC).", "PBEsol+U single point, 2 runs (36 atoms, 6 k-points, spin-polarised): 21 to 22 s each on 4 vCPUs (AMD EPYC).", "PBEsol+U search for the lowest filling of the orbitals (36 atoms, 6 k-points, spin-polarised, light settings): 4.7 min on 4 vCPUs (AMD EPYC).", "r²SCAN+U single point with independent-particle optics (36 atoms, 80 k-points, 305 bands, k·p interpolation between the k-points, spin-polarised): 4.0 min on 16 vCPUs (AMD EPYC).", "r²SCAN+U single point with independent-particle optics (36 atoms, 80 k-points, 1 k-point for the optics, 63 empty bands, spin-polarised): 2.8 min on 16 vCPUs (AMD EPYC).", "Together these used 4.3 vCPU-hours."]}}